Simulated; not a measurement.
{"formula": "Mn2Co2IrPdAl2", "space_group": "P-4m2", "property": "relaxed structure and formation energy", "method": {"name": "r²SCAN", "program": "dft", "known_error": "On magnetic metals in our tests, it missed measured formation enthalpies by 0.08 eV per atom and volumes by 2% on average. Its competing phases and elements may have used any of our builds. Put on one zero, their energies agreed within 0.13 meV per atom in nine of ten, but about one magnetic run in fifty ended in another state."}, "notes": ["A learned potential took the relaxation's first steps, and DFT finished it. No distortion of lower symmetry was looked for, except any that an order of spins or orbitals brings, so the crystal may be unstable against one.", "The values with spin–orbit coupling rest on a further run, with no atom moved and the spins started along c. All the others leave it out.", "The hull is built from a list of measured and predicted phases of these elements, in the same method. Most of those were relaxed by a learned potential and then loosely by DFT, which in a few left the potential's cell as it was.", "In our tests the cohesive energies of 22 transition metals missed by 0.4 eV per atom on average, and a compound carries its elements' errors in proportion.", "The states at the Fermi level are averaged over about 0.1 eV.", "A label such as Co1 counts that element's sites, in the structure's order.", "Our list of phases has no other structure of this formula, so none was compared.", "r²SCAN puts the magnetic metals Cr, Fe and Co too low in energy beside many of their compounds, so one that has been made can seem unstable, most of all where that element is among its competing phases. In our tests, the formation energies of CoSb, Co₂P, Zr₂Co, HfCo₂, FeGe, FeSi and Cr₃Si lay about 0.1 to 0.2 eV per atom above measured ones, but those of Pt's alloys with Cr or Fe (CrPt₃, FePt, FePt₃ and Fe₃Pt) lay about as far below.", "r²SCAN can give a metal moments that are too large, or that the real one lacks, and can choose the wrong order."], "values": {"formation_energy_eV_per_atom": -0.565, "energy_above_hull_meV_per_atom": 27, "cohesive_energy_eV_per_atom": 4.85, "band_gap_eV": 0.0, "states_at_fermi_level_per_eV_per_atom": 0.29, "unenhanced_sommerfeld_coefficient_mJ_per_K2_per_mol_of_atoms": 0.67, "density_g_per_cm3": 9.32, "volume_Å3_per_atom": 12.93, "magnetic_order": "ferromagnetic", "kind_of_order_is_decided_in_this_method": true, "net_moment_μB_per_formula_unit": 9.25, "formation_energy_with_spin_orbit_eV_per_atom": -0.562, "band_gap_with_spin_orbit_eV": 0.0, "states_at_fermi_level_with_spin_orbit_per_eV_per_atom": 0.28, "dimensions_of_bonding": 3, "is_polar": false, "nearest_neighbours_Å": {"Co–Al": 2.55, "Mn–Co": 2.55, "Mn–Ir": 2.55, "Pd–Al": 2.57}, "neighbours": {"Mn": "4 Co (2 at 2.55 and 2 at 2.57 Å), 2 Ir at 2.55 Å, 2 Pd at 2.57 Å and 6 Al (1 at 2.91, 4 at 2.96 and 1 at 2.98 Å)", "Co1": "4 Mn at 2.55 Å, 4 Al at 2.55 Å, 2 Pd at 2.95 Å and 4 Ir at 2.96 Å", "Co2": "4 Al at 2.57 Å, 4 Mn at 2.57 Å, 2 Ir at 2.95 Å and 4 Pd at 2.96 Å", "Ir": "4 Mn at 2.55 Å, 4 Al at 2.55 Å and 6 Co (2 at 2.95 and 4 at 2.96 Å)", "Pd": "4 Al at 2.57 Å, 4 Mn at 2.57 Å and 6 Co (2 at 2.95 and 4 at 2.96 Å)", "Al": "4 Co (2 at 2.55 and 2 at 2.57 Å), 2 Ir at 2.55 Å, 2 Pd at 2.57 Å and 6 Mn (1 at 2.91, 4 at 2.96 and 1 at 2.98 Å)"}, "lowest_mixture_of_other_formulas": [{"formula": "CoIrAl2", "space_group": "Fm-3m", "share_of_atoms": 0.5, "formation_energy_eV_per_atom": -0.816, "structure_is_from": "the Materials Project"}, {"formula": "MnPd", "space_group": "P4/mmm", "share_of_atoms": 0.25, "formation_energy_eV_per_atom": -0.544, "structure_is_from": "the Materials Project"}, {"formula": "MnCo2", "space_group": "Cmmm", "share_of_atoms": 0.125, "formation_energy_eV_per_atom": -0.151, "structure_is_from": "our own calculations"}, {"formula": "Mn2Co", "space_group": "I4/mmm", "share_of_atoms": 0.125, "formation_energy_eV_per_atom": -0.227, "structure_is_from": "our own calculations"}], "energy_above_that_mixture_meV_per_atom": 27}, "structure": {"cell": {"a": 4.19, "c": 5.891}, "sites": [["Mn", "2g", 0, 0.5, 0.2467], ["Co", "1a", 0, 0, 0], ["Co", "1c", 0.5, 0.5, 0.5], ["Ir", "1b", 0.5, 0.5, 0], ["Pd", "1d", 0, 0, 0.5], ["Al", "2g", 0, 0.5, 0.7524]], "relaxed_in": "r²SCAN", "before_relaxation": {"source": "a calculated one from the Open Quantum Materials Database", "space_group": "P-4m2", "cell": {"a": 4.197, "c": 5.9}, "sites": [["Mn", "2g", 0, 0.5, 0.2461], ["Co", "1a", 0, 0, 0], ["Co", "1c", 0.5, 0.5, 0.5], ["Ir", "1b", 0.5, 0.5, 0], ["Pd", "1d", 0, 0, 0.5], ["Al", "2g", 0, 0.5, 0.7517]]}}, "notes_on_the_results": {"notes": ["The formation energy is relative to antiferromagnetic δ-Mn (lower in r²SCAN than its usual form), ferromagnetic fcc Co (lower in r²SCAN than its usual form), fcc Ir, fcc Pd (ferromagnetic in r²SCAN, unlike the real metal; the moments lower that metal by about 10 meV per Pd atom) and fcc Al."]}, "run_times": {"relaxation_and_ground_state": ["The learned potential PET-OMat, first guess at the structure, which DFT may not use (8 atoms): 12 s on 4 vCPUs (AMD EPYC).", "r²SCAN single point, 11 runs (spin-polarised): from 7 s (8 atoms, 96 k-points) to 36 s (16 atoms, 144 k-points, light settings) on 4 vCPUs, summing to 3.6 min.", "r²SCAN single point, 5 runs (16 atoms, spin-polarised): from 7 s (144 k-points, light settings) to 40 s (400 k-points) on 16 vCPUs, summing to 1.9 min.", "r²SCAN relaxation, 4 runs (spin-polarised): from 9 s (8 atoms, 392 k-points, 4 steps) to 87 s (16 atoms, 200 k-points, 7 steps) on 16 vCPUs, summing to 2.3 min.", "r²SCAN single point with band energies (8 atoms, 864 k-points, bands at 207 k-points, spin-polarised): 25 s on 16 vCPUs (Intel Xeon).", "r²SCAN single point with density of states (8 atoms, 245 k-points, 1,960-point k-mesh for the density of states, spin-polarised): 7 s on 16 vCPUs (AMD EPYC).", "r²SCAN+SOC single point with density of states (8 atoms, 245 k-points, 1,960-point k-mesh for the density of states): 49 s on 16 vCPUs (Intel Xeon).", "Together these used 1.7 vCPU-hours."]}}